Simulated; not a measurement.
{"film": "CoSi", "face": "CoSi(100)", "precursor": "CoCp2", "co_reactants": ["SiHCl3", "H2"], "abbreviations": {"CpH": "cyclopentadiene, C5H6", "Cp": "cyclopentadienyl, C5H5"}, "about": "A calculated cycle of thermal atomic layer deposition (ALD), in growth on one face of the film itself, so it says nothing of nucleation on another material. Its values are calculated, and use a measurement only where they say so. The precursor and the process may never have been tried, and volatility wasn't calculated. * marks an adsorbed species, (g) a gas and (s) a solid. Formulas show which atoms are joined, and no multiple bonds.", "caveat": "In rev-vdW-DF2's tests of this slab with Cl, CO and an adatom, a finer k-mesh than the energies' moved an energy of adsorption by up to 0.008 eV (0.5%), a wider cell (where the site was the same) by 0.005 eV (0.3%), and more held layers by 0.01 eV (0.7%), where the percentages are of those energies' mean size. The clean slab has no moment in rev-vdW-DF2, but r²SCAN+rVV10 has a magnetic state that is 20 meV an atom lower, which isn't used.", "series": ["Thermal ALD on CoSi(100) with SiHCl3 and then H2, in which the metal's precursor changes", "Thermal ALD on CoSi(100) from CoCp2, in which the co-reactant changes", "Thermal ALD from CoCp2 and SiHCl3 and then H2, in which the film or its face changes"], "conditions": "CoCp2 at 10 Pa for 2 s, then SiHCl3 at 100 Pa for 10 s, then H2 at 100 Pa for 10 s, each followed by 5 s in vacuum.", "method": {"slab": "The slab was cut from the crystal at rev-vdW-DF2's lattice (a = 4.419 Å), and is 7.5 Å thick, with its lowest 50% of atoms held and Co and Si outermost. In rev-vdW-DF2 it had the lowest surface energy, by only 1 to 3%, of 29 endings of 6 low-index faces that aren't polar, each in its smallest cell, at chemical potentials midway between those of the film's equilibria with its two neighbouring solids.", "dft": "Plane-wave PAW DFT in our DFT code. Each adsorbed fragment and each step was calculated alone on a slab about 11 to 14 Å wide. Learned potentials proposed poses and paths, and rev-vdW-DF2 gave the structures and the adsorbates' harmonic vibrations. r²SCAN+rVV10, optB88-vdW and RPBE are single points on those. optB88-vdW is close kin to rev-vdW-DF2, so their agreement shows little. RPBE has no dispersion, and can leave a molecule unbound on those structures, which acts as a false barrier to its landing, so its kinetics means little for bulky precursors. r²SCAN+rVV10 would make this slab a magnet, so for states with a moment it ran without spin, and rev-vdW-DF2's change with spin was added. ", "network": "The steps were listed by rule: the loss of each ligand, the scissions of small fragments, chosen transfers of H and of ligands, and the ways to volatile products. A step outside that list may be faster. A metal complex or silane that any of our cycles doses is taken only in the pose in which it lands, even where a step makes it on the face. Some have a form that is lower by 0.2 to about 2 eV, so such a step can be far too slow. A larger ligand breaks down only by the one or two routes that a rough search with the learned potential PET-MAD found easiest, and takes H in one order. That choice matters: for one Ru precursor, adding other cycles' carbon fragments cut the growth 7 to 600 times, and the precursor's own deposition thousands of times.", "rates": "Harmonic transition-state theory, on the adsorbates' own modes less a saddle's lowest, with those under 50 cm⁻¹ raised to that, and ideal gases with their full entropy. There's no tunnelling, and equivalent paths count once. Diffusion and a molecule's landing in its adsorbed state are assumed to have no barrier. An atom joins or leaves a solid, with no barrier, as a bare adatom. On a flat face a lone one usually lies well above the solid, so the last ligand may leave more easily at a real step or island. A metal atom can also do so with one of the face's O, as at a kink, and in a further run with one halogen. Either can give etching, which may or may not be real. Where DFT's layers of a compound film's own elements, or of Al or Zn, gather into islands, atoms also pass straight between those and the solids, which can speed etching as well as growth, though a step's values are a lone adatom's. Other atoms first have to leave theirs.", "simulation": "Our own mean-field rate equations, with 15 sites a nm² and nothing fitted to measurements, ran from the clean face for up to 100 cycles. Residues can go on building up for thousands, so even a growth that isn't marked as still changing may later fall, or stop. By-products never return, one with a metal, Si or B but no C or H leaves no faster than its vapour pressure in that functional allows (where it isn't also a reactant, and the calculated solids and 100 Pa of O2 can make it up; RPBE's is often many powers of ten above the others', and can give false etching), and the face keeps its structure. In a cycle, residues stay on top and block the face, and a solid that their chemical potentials favour is only noted. The precursor was also run by itself, on the steps that all its cycles on this face share, and once more with its metal's carbides, nitrides, oxides and phosphides free to grow and one atomic layer of the film within reach. Any carbon of its own can also become graphite, with no barrier, in a third such run, and in no other. In those three its own O, and its N except on a nitride, are crowded as its other fragments are. No other solid has a surface of its own, so the model can miss the growth of an oxide that ends a real window. The cycles ended sooner only where they repeated exactly, or were very slow to integrate. Any others are marked as still changing if their deposit varied by over 5% plus 0.005 atoms a nm² in the last 30, unless they swing. A swing's mean can depend on the time steps. The metal and each calculated compound of the film's two elements can grow, with no barrier to nucleation or to mixing, though a bare metal atom reaches a compound only through its pure solid, and one atomic layer of the earlier film can react in each cycle, or in the whole of a reactant's run by itself. Many windows rest on that depth. Si or B that nothing takes up stays adsorbed, so its dose limits itself by assumption. Bare foreign adatoms that are under 1e-20 a site name no solid, unless the face also holds islands of them, or bare carbon chains.", "crowding": "A fragment's binding weakens as in DFT's layers of it, or of one with the same two or more atoms other than H, and steeply beyond the densest, which a small cell can make too sharp for a large ligand. Any other, and NH3, is raised by the layer's spreading pressure times its van der Waals footprint, and if it's volatile by at most its binding. Any attraction in DFT's layers is left out, unless single atoms gather into islands. A gas with a calculated vapour pressure counts as volatile above 1e-4 Pa, a sharp switch that can itself start or stop the growth. Only this cycle's own layers lend their curves, so another cycle on this face may crowd the same fragment differently. A molecule that may lie on top of the layer takes almost no room, so one that evaporates slowly can pile up past a layer. A metal complex's saddle is raised as its reactants are, and any other by the mean of its two sides. There are no hydrogen bonds between unlike species, so NH3 and H2O are hindered too much. In 5678 of our rev-vdW-DF2 calculations of a fragment or a saddle in a layer of another, made after this rule was chosen, the mean rise was 0.52 eV, and 0.80 eV by this rule, whose mean error was 0.50 eV (77% of the rises' mean size). 40% of those layers were of O, CO, Cl or F, and 75% on pure metals. A full layer can jam, since a step's products need their whole size in it, which can give a false lack of growth. Growth can be very sensitive to those sizes: making one residue 7% smaller cut one cycle's a hundredfold, and giving fragments that differ only in H their own sizes, in place of one, moved some onsets by over 200 K, in several functionals alike. The model also assumes that H crowds only H, that bare metal atoms crowd only each other, that a co-reactant's own O, N, halogen, Si, B, Al or Zn species crowd only each other (but for O beside a halide or oxide precursor), and that all the rest crowd each other. In DFT's layers those groups do crowd each other. The assumption stands in for a real layer's defects and for reactions on top of it, so the groups' amounts can add up to more than a real face holds. One further run has a single group. Where a layer was calculated in two cells, and its lone fragment binds more strongly in the wider one than in the narrower, that gain is left out, as is any smaller repulsion."}, "checks_against_measurements": ["This model missed our pass mark against published processes (70% of each outcome right, and temperatures within 50 K, better than guessing their median and 75% in order). So did an earlier version, whose cases guided its changes. It ran at its own doses, on flat faces, and is fitted to no case, but wasn't built blind to any. Growth counted, self-limited or not, at any temperature that the paper tried, unless one foreign solid stayed favoured. The figures are rev-vdW-DF2's. Its new cases are too few for a pass. Of 6 processes that grew the metal, it grew it in 3, but all of those are just old cases with one more dose. In 6 that grew an oxide or a nitride, it grew no metal, but nothing else either. For 7 precursors, its temperatures of decomposition were a mean 219 K from the published ones (42% of the absolute temperature; +162 K with its sign), or 120 K (23%; +40 K) if their carbon can become graphite, against 85 K for guessing their median. Many of the published ones are only upper bounds, and one is disputed. On the old cases, which are no test of the changes, it grew the metal in 19 of the 24 that did (RPBE in 4, and rev-vdW-DF2 in 2 if every adsorbate crowds every other), and wrongly in 3 of the 11 that didn't. It was off by 78 K (16%; +58 K) in 18 lowest reported temperatures of growth, against 47 K for guessing, and by 267 K (50%; +255 K) in 8 of decomposition, or 126 K (24%; +37 K) with graphite, against 86 K. Temperatures outside 50 to 650 °C count as those ends, and without graphite 9 of the 15 precursors didn't decompose below 650 °C. Most of the processes that grew the metal burn the ligands of Ru, Rh or Ir, and none confirms the model's growth from a chloride, or of a silicide or an aluminide.", "Against the tabulated enthalpies of 26 whole reactions of 12 precursors (halides, carbonyls and RuO₄), for each molecule of precursor, the mean absolute error was 1.57 eV (47% of the mean size) in rev-vdW-DF2, 1.59 (47%) in r²SCAN+rVV10, 1.94 (57%) in optB88-vdW and 1.76 (52%) in RPBE. Every one was too far uphill in every method, so the methods' spread doesn't show this error. VASP repeated three of them in all but RPBE, and was a further 0.05 to 0.36 eV uphill (2% to 13% of the error). In rev-vdW-DF2, 93 differences between them of over 0.3 eV (5.1 on average) were 15% off, and 95% had the right sign. So rev-vdW-DF2 missed our pass mark (0.5 eV and 15%). For 3 that burn two precursors' ligands, the mean absolute error was 5.53 eV (8.9% of the mean size) in rev-vdW-DF2, 4.46 (7.1%) in r²SCAN+rVV10, 5.67 (9.1%) in optB88-vdW and 4.88 (7.8%) in RPBE. So rev-vdW-DF2 missed our pass mark (the same).", "Against 15 barriers of small molecules on Ru, Rh, Ir and NiAl, derived from measurements (three are those of functionals that match molecular beams, one of them RPBE), the mean absolute error was 0.41 eV (46% of the mean size) in rev-vdW-DF2, 0.50 (55%) in r²SCAN+rVV10, 0.35 (39%) in optB88-vdW and 0.16 (18%) in RPBE. On average rev-vdW-DF2 put the 7 from the gas 0.56 eV (77%) too low, the 5 splittings on the surface 0.29 eV (31%) too low and the 3 recombinations 0.28 eV (22%) too high. In rev-vdW-DF2, 29 differences between them of over 0.2 eV (0.87 on average) were 58% off, and 86% had the right sign. So rev-vdW-DF2 missed our pass mark (0.2 eV and 25%, with differences under 50% off and 85% right in sign). RPBE met it. Trends between faces are barely tested. No measured case had a halogen, a precursor or a large ligand, or was on Mo or a silicide.", "Against 9 binding energies of H, O and small molecules on Ru, Rh and Ir, derived from measurements, the mean absolute error was 0.33 eV (29% of the mean size) in rev-vdW-DF2, 0.49 (43%) in r²SCAN+rVV10, 0.33 (29%) in optB88-vdW and 0.29 (25%) in RPBE. In rev-vdW-DF2, all of them were too strong. RPBE's error is mostly that of NH₃ and two alkanes, which it binds too weakly or not at all. In rev-vdW-DF2, 7 differences between them of over 0.2 eV (0.61 on average) were 25% off, and 100% had the right sign. So rev-vdW-DF2 missed our pass mark (0.2 eV and 25%, with differences under 50% off and 85% right in sign). Trends between faces are barely tested. No measured case had a halogen, a precursor or a large ligand, or was on Mo or a compound."], "this_network": {"fragments": 76, "steps": {"with a saddle": 97, "with no saddle on their lowest proposed path": 1, "with an estimated top": 2, "dropped, since a fragment of theirs falls apart by itself": 1}, "layers": 14}, "how_steps_are_given": "All are for the bare face, and count from reactants that lie apart, so crowding changes them. A rate is the constant times each reactant's coverage, and a landing's is for one site at its dose's pressure. The bonds and the prefactor are rev-vdW-DF2's, and the prefactor goes with the electronic barrier at 300 °C. The lists of fastest steps rank only scissions, chosen transfers and desorption, and not additions or most other reverse steps, which may be faster.", "cycle": {"simulation": "rev-vdW-DF2's at 375 °C", "outcome": "self-limited growth", "its last cycle's balance for each Co atom, to two figures, without traces but with side reactions, which an endless supply of gas can make huge": "CoCp2(g) + 2000 SiHCl3(g) → CoSi(s) + 540 SiCl4(g) + 1.2 CpH(g) + 1500 SiCl2(g) + 0.93 C2H4(g) + 0.69 C2H2(g) + 530 H2(g) + 0.9 CH4(g) + 970 HCl(g)", "route": "One closed route along that cycle's net flows, for one unit of CoSi. Others run beside it, so its net reaction needn't be the balance.", "net": {"reaction": "CoCp2(g) + 2 SiHCl3(g) + H2(g) → CoSi(s) + SiCl4(g) + 2 CpH(g) + 2 HCl(g)", "electronic energy, and free energy at 200, 300 and 400 °C with each gas at 1 bar, in eV": {"rev-vdW-DF2": [-0.09, -0.58, -0.71, -0.83], "r²SCAN+rVV10": [0.28, -0.22, -0.34], "optB88-vdW": [0.19, -0.31, -0.44, -0.55], "RPBE": [-0.13, -0.63, -0.75, -0.87]}, "by_other_methods": {"about": "Enthalpy at 298 K, partly from measurement. The gases and the solid's free atoms are in each method, in Gaussians, with rev-vdW-DF2's vibrations. The atoms condense by their elements' measured enthalpies of sublimation (CRC Handbook, 2000), and a compound forms from its elements in rev-vdW-DF2. It has no spin–orbit coupling, whose lowering of a heavy atom would put deposition further downhill. No rate or simulation uses it. Against the tabulated enthalpies of 12 reductions of gaseous halides and oxides by H₂, the mean absolute error was 0.46 eV (20% of the mean size) in ωB97M-V, 0.55 (23%) in ωB97M(2) and 0.35 (15%) in CCSD(T). So ωB97M-V missed our pass mark (0.5 eV and 15%). On the 26 reactions by which the slabs' methods were checked, the mean absolute error was 0.72 eV (21% of the mean size) in ωB97M-V, 0.85 (25%) in ωB97M(2) and 0.32 (9.4%) in CCSD(T). On the 3 that burn ligands, the mean absolute error was 1.68 eV (2.7% of the mean size) in ωB97M-V, 1.68 (2.7%) in ωB97M(2) and 0.32 (2.1%) in CCSD(T) (on the 1 that gave a value). No scored case had Rh or Ir. The double hybrid ωB97M(2) can break down on Ni and Co complexes: it gives 4.0 eV for Ni(CO)4 → Ni + 4 CO, over twice CCSD(T)'s 1.9. No scored case had Co.", "enthalpy_at_25_°C_eV": {"ωB97M(2)": 1.21}}}, "doses": [{"dose": "CoCp2", "sum": "CoSi(s) + CoCp2(g) → Co2Si(s) + 2 cyclo[CCCHCHCH]* + 2 H2(g)", "steps": [{"step": "CoCp2(g) → CoCp2*", "rev-vdW-DF2": [-1.41, 0.0, 3.8, 3.7, 3.7], "r²SCAN+rVV10": [-1.33, 0.0, 3.8, 3.7, 3.7], "optB88-vdW": [-1.4, 0.0, 3.8, 3.7, 3.7], "RPBE": [-0.28, 0.0, 0.6, 0.4, 0.2]}, {"step": "CoCp2* → Co(cyclo[CCHCHCHCH])(Cp)* + H*", "rev-vdW-DF2": [-1.28, 0.2, 11.4, 11.6, 11.7], "r²SCAN+rVV10": [-1.45, 0.09, 12.6, 12.6, 12.6], "optB88-vdW": [-1.04, 0.24, 11.0, 11.2, 11.4], "RPBE": [-0.05, 0.39, 9.4, 9.9, 10.3], "bonds_at_the_saddle": "C–H 1.55 Å", "log10_prefactor": 13.3}, {"step": "Co(cyclo[CCHCHCHCH])(Cp)* → Co(Cp)* + cyclo[CCHCHCHCH]*", "rev-vdW-DF2": [-0.3, 0.86, 4.2, 5.8, 6.9], "r²SCAN+rVV10": [-0.34, 0.98, 2.9, 4.7, 6.0], "optB88-vdW": [-0.43, 0.73, 5.5, 6.9, 7.9], "RPBE": [-0.71, 0.45, 8.4, 9.3, 9.9], "bonds_at_the_saddle": "Co–C 2.55 Å", "log10_prefactor": 13.3}, {"step": "Co(Cp)* → Co(cyclo[CCHCHCHCH])* + H*", "rev-vdW-DF2": [0.63, 0.87, 4.4, 5.8, 6.8], "r²SCAN+rVV10": [0.63, 0.87, 4.5, 5.9, 6.9], "optB88-vdW": [0.96, 3.6, 5.1, 6.2], "RPBE": [0.76, 1.04, 2.7, 4.4, 5.6], "bonds_at_the_saddle": "C–H 1.75 Å", "log10_prefactor": 13.5}, {"step": "Co(cyclo[CCHCHCHCH])* → Co* + cyclo[CCHCHCHCH]*", "note": "Its lowest proposed path had no saddle. Any further barrier is the height of a pose on that path over the lowest one.", "rev-vdW-DF2": [1.32, 2.02, -6.6, -2.8, -0.1], "r²SCAN+rVV10": [1.53, 2.31, -9.6, -5.3, -2.3], "optB88-vdW": [1.29, 1.92, -5.5, -1.9, 0.6], "RPBE": [1.28, 1.76, -3.8, -0.5, 1.9], "log10_prefactor": 15.0}, {"step": "cyclo[CCHCHCHCH]* → cyclo[CCCHCHCH]* + H*", "times": "2", "rev-vdW-DF2": [0.58, 0.73, 7.0, 8.0, 8.8], "r²SCAN+rVV10": [0.56, 0.69, 7.5, 8.4, 9.1], "optB88-vdW": [0.7, 0.89, 5.3, 6.6, 7.6], "RPBE": [0.79, 1.02, 3.9, 5.5, 6.6], "bonds_at_the_saddle": "C–H 1.80 Å", "log10_prefactor": 14.5}, {"step": "2 H* → H2*", "times": "2", "rev-vdW-DF2": [-0.21, 0.22, 11.6, 12.0, 12.3], "r²SCAN+rVV10": [-0.26, 0.16, 12.2, 12.5, 12.7], "optB88-vdW": [-0.2, 0.26, 11.1, 11.6, 11.9], "RPBE": [-0.21, 0.26, 11.1, 11.6, 11.9], "bonds_at_the_saddle": "H–H 1.97 Å", "log10_prefactor": 13.9}, {"step": "H2* → H2(g)", "times": "2", "rev-vdW-DF2": [0.66, 0.66, 8.5, 9.6, 10.3], "r²SCAN+rVV10": [0.83, 0.83, 6.6, 8.0, 9.0], "optB88-vdW": [0.59, 0.59, 9.2, 10.2, 10.8], "RPBE": [0.44, 0.44, 10.8, 11.5, 11.9], "log10_prefactor": 15.3}, {"step": "Co* → Co(s)", "note": "r²SCAN+rVV10's energy is left out, since the adatom's borrowed change with spin wouldn't cancel against the solid's own. That functional's simulation still uses it.", "reaction_energy_eV": {"rev-vdW-DF2": -1.12, "optB88-vdW": -1.08, "RPBE": -0.96}}, {"step": "2 CoSi(s) → Co2Si(s) + Si*", "times": "1/2", "reaction_energy_eV": {"rev-vdW-DF2": 0.94, "r²SCAN+rVV10": 0.9, "optB88-vdW": 0.84, "RPBE": 0.96}}, {"step": "1/2 Co(s) + Si* → 1/2 CoSi2(s)", "times": "2", "reaction_energy_eV": {"rev-vdW-DF2": -0.59, "r²SCAN+rVV10": -0.55, "optB88-vdW": -0.58, "RPBE": -0.57}}, {"step": "2/3 CoSi2(s) → 1/3 Co2Si(s) + Si*", "times": "3/2", "reaction_energy_eV": {"rev-vdW-DF2": 0.38, "r²SCAN+rVV10": 0.41, "optB88-vdW": 0.39, "RPBE": 0.38}}]}, {"dose": "SiHCl3", "sum": "Co2Si(s) + 2 SiHCl3(g) → 2 CoSi(s) + SiCl4(g) + 2 HCl(g)", "steps": [{"step": "SiHCl3(g) → SiHCl3*", "times": "2", "rev-vdW-DF2": [0.0, 4.8, 4.8, 4.8], "r²SCAN+rVV10": [-1.27, 0.0, 4.8, 4.8, 4.8], "optB88-vdW": [-1.19, 0.0, 4.8, 4.8, 4.8], "RPBE": [0.01, 0.01, 0.4, 0.7, 0.9]}, {"step": "SiHCl3* → SiCl3* + H*", "times": "2", "note": "In DFT further bonds parted beyond its top.", "rev-vdW-DF2": [0.01, 13.0, 13.0, 13.0], "r²SCAN+rVV10": [-0.49, 0.0, 13.0, 13.1, 13.1], "optB88-vdW": [-0.45, 0.15, 11.6, 11.9, 12.0], "RPBE": [-0.65, 0.04, 12.9, 12.9, 12.9], "bonds_at_the_saddle": "Si–H 2.49 Å", "log10_prefactor": 13.2}, {"step": "SiCl3* → SiCl2* + Cl*", "rev-vdW-DF2": [0.05, 11.6, 11.9, 12.0], "r²SCAN+rVV10": [-0.08, 0.09, 11.9, 12.1, 12.2], "optB88-vdW": [0.19, 0.19, 11.1, 11.5, 11.9], "RPBE": [0.22, 0.22, 10.8, 11.3, 11.6], "bonds_at_the_saddle": "Cl–Si 2.69 Å", "log10_prefactor": 12.9}, {"step": "SiCl2* → SiCl* + Cl*", "rev-vdW-DF2": [-0.06, 0.23, 10.1, 10.5, 10.8], "r²SCAN+rVV10": [0.01, 0.23, 10.1, 10.5, 10.8], "optB88-vdW": [-0.06, 0.22, 10.2, 10.6, 10.9], "RPBE": [-0.01, 0.19, 10.5, 10.8, 11.1], "bonds_at_the_saddle": "Cl–Si 3.58 Å", "log10_prefactor": 12.5}, {"step": "SiCl* → Cl* + Si*", "rev-vdW-DF2": [0.03, 0.09, 11.6, 11.8, 11.9], "r²SCAN+rVV10": [-0.03, 0.1, 11.5, 11.7, 11.8], "optB88-vdW": [0.04, 0.09, 11.7, 11.8, 11.9], "RPBE": [-0.03, 0.09, 11.7, 11.8, 11.9], "bonds_at_the_saddle": "Si–Cl 3.07 Å", "log10_prefactor": 12.6}, {"step": "SiCl3* + Cl* → SiCl4*", "rev-vdW-DF2": [1.24, 1.76, -6.1, -2.8, -0.5], "r²SCAN+rVV10": [1.22, 1.86, -7.1, -3.7], "optB88-vdW": [1.18, 1.75, -5.9, -2.7, -0.4], "RPBE": [0.98, 1.8, -6.5, -3.2, -0.8], "bonds_at_the_saddle": "Si–Cl 2.10 Å", "log10_prefactor": 12.7}, {"step": "SiCl4* → SiCl4(g)", "rev-vdW-DF2": [0.63, 0.63, 9.9, 10.9, 11.5], "r²SCAN+rVV10": [0.74, 0.74, 8.7, 9.9, 10.7], "optB88-vdW": [0.71, 0.71, 9.0, 10.2, 10.9], "RPBE": [-0.26, 0.0, 13.0, 13.1, 13.1], "log10_prefactor": 16.4}, {"step": "Co2Si(s) + Si* → 2 CoSi(s)", "reaction_energy_eV": {"rev-vdW-DF2": -0.94, "r²SCAN+rVV10": -0.9, "optB88-vdW": -0.84, "RPBE": -0.96}}, {"step": "Cl* + H* → HCl*", "times": "2", "rev-vdW-DF2": [0.93, 1.02, 3.5, 5.3, 6.6], "r²SCAN+rVV10": [0.99, 1.09, 2.8, 4.8, 6.1], "optB88-vdW": [0.93, 1.06, 3.1, 5.0, 6.3], "RPBE": [0.89, 1.0, 3.7, 5.5, 6.8], "bonds_at_the_saddle": "Cl–H 1.53 Å", "log10_prefactor": 14.3}, {"step": "HCl* → HCl(g)", "times": "2", "rev-vdW-DF2": [0.47, 0.47, 10.0, 10.7, 11.2], "r²SCAN+rVV10": [0.57, 0.57, 8.9, 9.8, 10.4], "optB88-vdW": [0.47, 0.47, 10.0, 10.7, 11.2], "RPBE": [0.04, 0.04, 13.0, 13.1, 13.1], "log10_prefactor": 14.8}]}, {"dose": "H2", "sum": "2 cyclo[CCCHCHCH]* + 3 H2(g) → 2 CpH(g)", "steps": [{"step": "H2(g) → H2*", "times": "3", "rev-vdW-DF2": [-0.66, 0.0, 5.8, 5.7, 5.7], "r²SCAN+rVV10": [-0.83, 0.0, 5.8, 5.7, 5.7], "optB88-vdW": [-0.59, 0.0, 5.8, 5.7, 5.7], "RPBE": [-0.44, 0.0, 5.8, 5.7, 5.7]}, {"step": "H2* → 2 H*", "times": "3", "rev-vdW-DF2": [0.21, 0.43, 9.6, 10.2, 10.7], "r²SCAN+rVV10": [0.26, 0.42, 9.6, 10.3, 10.7], "optB88-vdW": [0.2, 9.2, 9.9, 10.4], "RPBE": [0.21, 0.47, 9.1, 9.8, 10.4], "bonds_at_the_saddle": "H–H 1.97 Å", "log10_prefactor": 14.0}, {"step": "cyclo[CCCHCHCH]* + H* → cyclo[CCHCHCHCH]*", "times": "2", "rev-vdW-DF2": [-0.58, 0.15, 11.4, 11.7, 11.9], "r²SCAN+rVV10": [-0.56, 0.13, 11.6, 11.9, 12.1], "optB88-vdW": [-0.7, 0.19, 11.0, 11.4, 11.7], "RPBE": [-0.79, 0.23, 10.6, 11.0, 11.3], "bonds_at_the_saddle": "C–H 1.80 Å", "log10_prefactor": 13.1}, {"step": "cyclo[CCHCHCHCH]* + H* → (Cp)*", "times": "2", "rev-vdW-DF2": [-0.32, 0.8, 5.6, 7.0, 8.0], "r²SCAN+rVV10": [-0.24, 0.79, 5.6, 7.0, 8.0], "optB88-vdW": [-0.4, 0.93, 4.2, 5.8, 7.0], "RPBE": [-0.44, 1.02, 3.2, 5.0, 6.3], "bonds_at_the_saddle": "C–H 1.81 Å", "log10_prefactor": 14.0}, {"step": "(Cp)* + H* → CpH*", "times": "2", "rev-vdW-DF2": [-0.14, 0.53, 7.3, 8.3, 9.0], "r²SCAN+rVV10": [-0.14, 0.51, 7.5, 8.5, 9.2], "optB88-vdW": [-0.1, 0.58, 6.8, 7.9, 8.7], "RPBE": [-0.08, 0.54, 7.3, 8.3, 9.0], "bonds_at_the_saddle": "C–H 1.67 Å", "log10_prefactor": 13.0}, {"step": "CpH* → CpH(g)", "times": "2", "rev-vdW-DF2": [1.57, 1.57, 2.5, 5.3, 7.2], "r²SCAN+rVV10": [1.76, 1.76, 0.5, 3.6, 5.7], "optB88-vdW": [1.49, 1.49, 3.4, 6.0, 7.8], "RPBE": [0.34, 0.34, 13.0, 13.1, 13.1], "log10_prefactor": 19.1}]}]}, "competing_reactions": {"fastest_steps_of_each_reactant_and_ligand": {"CoCp2*": [{"step": "CoCp2* → Co(cyclo[CCHCHCHCH])(Cp)* + H*", "values": "as above"}, {"step": "CoCp2* → CoCp2(g)", "rev-vdW-DF2": [1.41, 1.41, 4.1, 6.5, 8.2], "r²SCAN+rVV10": [1.33, 1.33, 4.9, 7.2, 8.7], "optB88-vdW": [1.4, 1.4, 4.2, 6.5, 8.2], "RPBE": [0.28, 0.28, 13.0, 13.1, 13.1], "log10_prefactor": 18.9}, {"step": "CoCp2* → Co(Cp)* + (Cp)*", "note": "Its top isn't a converged saddle, but is held where a learned potential's was.", "rev-vdW-DF2": [-1.9, 1.27, 0.0, 2.3, 3.9], "r²SCAN+rVV10": [-2.03, 1.4, -1.3, 3.0], "optB88-vdW": [-1.87, 1.21, 0.8, 2.9, 4.4], "RPBE": [-1.21, 1.55, -2.9, -0.1, 1.9], "log10_prefactor": 13.5}], "SiHCl3*": [{"step": "SiHCl3* → SiCl3* + H*", "values": "as above"}, {"step": "SiHCl3* → SiHCl2* + Cl*", "rev-vdW-DF2": [11.7, 11.9, 12.0], "r²SCAN+rVV10": [-0.89, 0.0, 13.0, 13.0, 12.9], "optB88-vdW": [-0.51, 0.22, 10.7, 11.0, 11.3], "RPBE": [-0.68, 0.11, 11.8, 12.0, 12.1], "bonds_at_the_saddle": "Si–Cl 2.95 Å", "log10_prefactor": 12.9}, {"step": "SiHCl3* → SiHCl3(g)", "rev-vdW-DF2": [4.6, 6.6, 8.0], "r²SCAN+rVV10": [1.27, 1.27, 3.8, 6.0, 7.5], "optB88-vdW": [1.19, 1.19, 4.6, 6.6, 8.0], "RPBE": [-0.01, 0.0, 13.0, 13.1, 13.1], "log10_prefactor": 17.1}], "H2*": [{"step": "H2* → 2 H*", "values": "as above"}, {"step": "H2* → H2(g)", "values": "as above"}], "(Cp)*": [{"step": "(Cp)* → cyclo[CCHCHCHCH]* + H*", "rev-vdW-DF2": [0.32, 1.12, 2.5, 4.3, 5.6], "r²SCAN+rVV10": [0.24, 1.03, 3.4, 5.1, 6.2], "optB88-vdW": [0.4, 1.32, 0.3, 2.5, 4.0], "RPBE": [0.44, 1.47, 3.0], "bonds_at_the_saddle": "C–H 1.81 Å", "log10_prefactor": 14.1}, {"step": "(Cp)* → CHCHCHCHCH*", "rev-vdW-DF2": [0.24, 1.07, 2.2, 4.1, 5.4], "r²SCAN+rVV10": [0.14, 1.08, 2.1, 4.0, 5.4], "optB88-vdW": [0.25, 1.09, 2.0, 3.9, 5.3], "RPBE": [0.38, 1.15, 1.4, 3.4, 4.8], "bonds_at_the_saddle": "C–C 2.30 Å", "log10_prefactor": 13.5}]}, "the_precursor_alone": {"gases_given_off_less_taken_up_per_nm2": {"H2(g)": 4.0, "CoCp2(g)": -1.8, "C2H2(g)": 1.1}, "left_on_each_nm2": {"CHCHC*": 2.5, "C2*": 1.8, "cyclo[CCCHCHCH]*": 0.45, "CHCHCCCH*": 0.39, "CHCHCHC*": 0.16}, "one_of_its_routes": "CoSi(s) + CoCp2(g) → Co2Si(s) + 2 cyclo[CCCHCHCH]* + 2 H2(g)", "steps": [{"step": "CoCp2(g) → CoCp2*", "values": "as above"}, {"step": "CoCp2* → Co(cyclo[CCHCHCHCH])(Cp)* + H*", "values": "as above"}, {"step": "Co(cyclo[CCHCHCHCH])(Cp)* → Co(Cp)* + cyclo[CCHCHCHCH]*", "values": "as above"}, {"step": "Co(Cp)* → Co(cyclo[CCHCHCHCH])* + H*", "values": "as above"}, {"step": "Co(cyclo[CCHCHCHCH])* → Co* + cyclo[CCHCHCHCH]*", "values": "as above"}, {"step": "cyclo[CCHCHCHCH]* → cyclo[CCCHCHCH]* + H*", "times": "2", "values": "as above"}, {"step": "2 H* → H2*", "times": "2", "values": "as above"}, {"step": "H2* → H2(g)", "times": "2", "values": "as above"}, {"step": "Co* → Co(s)", "values": "as above"}, {"step": "2 CoSi(s) → Co2Si(s) + Si*", "values": "as above"}, {"step": "Co(s) + Si* → CoSi(s)", "reaction_energy_eV": {"rev-vdW-DF2": -1.09, "r²SCAN+rVV10": -0.94, "optB88-vdW": -1.0, "RPBE": -1.05}}]}, "by_thermodynamics": {"about": "Each reactant's most favourable overall reaction by itself or with the film, whatever its rate, among the calculated solids and this network's gases, by rev-vdW-DF2's free energy at 300 °C.", "CoCp2": {"reaction": "CoSi(s) + CoCp2(g) → Co2Si(s) + 15/2 C(s) + 5/2 CH4(g)", "electronic energy, and free energy at 200, 300 and 400 °C with each gas at 1 bar, in eV": {"rev-vdW-DF2": [-5.13, -5.8, -5.93, -6.04], "r²SCAN+rVV10": [-5.13, -5.8, -5.93, -6.04], "optB88-vdW": [-5.28, -5.94, -6.07, -6.19], "RPBE": [-4.04, -4.71, -4.84, -4.95]}, "agreement": "The functionals agree on the sign at 300 °C, where they differ by up to 1.23 eV, or 22% of its mean size."}, "SiHCl3": {"reaction": "1/4 CoSi(s) + SiHCl3(g) → 1/4 CoSi2(s) + 3/4 SiCl4(g) + 1/2 H2(g)", "electronic energy, and free energy at 200, 300 and 400 °C with each gas at 1 bar, in eV": {"rev-vdW-DF2": [-0.05, -0.13, -0.14], "r²SCAN+rVV10": [-0.06, -0.13, -0.14, -0.16], "optB88-vdW": [-0.03, -0.1, -0.11], "RPBE": [0.04, -0.03, -0.04, -0.05]}}, "H2": "none"}, "decomposition_in_the_gas": {"method": "Single points in Gaussian bases in our DFT code, on PBE0-D3(BJ) structures, for the single steps that a search with the learned potential OrbMol-v2 found likeliest. Saddles have transition-state theory's rates, and bonds that break without one a ceiling, from rejoining at every collision. The rates are for 10 Pa of the vapour in 100 Pa of N2, and are forward ones alone, so less is lost where the products rejoin. Surfaces, chains and routes of several steps aren't counted, and can be far faster. Against 5 measured rates of silanes' and aluminium alkyls' eliminations at high pressure, the rates were off by a mean factor of 18.1 in ωB97M-V, 19.8 in PBE0-D3(BJ) and 86.0 in r²SCAN-D4. As free-energy barriers, in ωB97M-V, 8 differences between them of over 0.2 eV (0.68 on average) were 29% off, and 100% had the right sign. So ωB97M-V missed our pass mark (tenfold, with differences under 50% off and 85% right in sign). No transition metal's rate was checked, nor the slowing at low pressure. These rates aren't in the simulation.", "CoCp2": {"fastest_at_400_°C": "CoCp2 → CoCp + Cp", "doubts": ["Some of these results are doubtful; see the notes after them."], "log10 of a ceiling on the calculated channels' forward rate per second at 200, 300 and 400 °C": {"ωB97M-V": [-18.3, -11.6, -6.9], "PBE0-D3(BJ)": [-18.1, -11.4, -6.7], "r²SCAN-D4": [-22.8, -15.3, -10.0], "ωB97M(2)": [-30.3, -21.5, -15.3], "CCSD(T)": [-26.1, -18.1, -12.4]}, "notes_on_the_results": {"doubts": ["ωB97M-V's energy of CoCp2 → CoCp + Cp is 71 kJ/mol below CCSD(T)'s 435 (both electronic), so the main value is unsure.", "The energy of CoCp2 → CoCp + Cp by ωB97M(2) lies 68 kJ/mol outside the other functionals' 361 to 404 (all electronic). Either side may be wrong."]}}, "SiHCl3": {"fastest_at_400_°C": "SiHCl3 → SiCl2 + HCl", "log10 of the calculated channels' forward rate per second at 200, 300 and 400 °C": {"ωB97M-V": [-18.0, -12.5, -8.6], "PBE0-D3(BJ)": [-16.2, -11.0, -7.4], "r²SCAN-D4": [-15.6, -10.5, -7.0], "ωB97M(2)": [-18.8, -13.1, -9.2], "CCSD(T)": [-18.4, -12.8, -8.9]}}, "H2": {"fastest_at_400_°C": "H2 → 2 H", "log10 of a ceiling on the calculated channels' forward rate per second at 200, 300 and 400 °C": {"ωB97M-V": [-39.8, -31.6, -25.8], "PBE0-D3(BJ)": [-38.0, -30.1, -24.5], "r²SCAN-D4": [-39.4, -31.3, -25.6], "ωB97M(2)": [-39.8, -31.6, -25.8], "CCSD(T)": [-40.2, -31.9, -26.1]}}}}, "simulated_growth": {"about": "Simulated every 25 °C. Growth is the metal's atoms a nm² in the last cycle, and counts from 0.15. It's unlimited, as in chemical vapour deposition, if it's over 30 or if a dose of the precursor by itself still deposits over a quarter as much after 200 to 1,900 s of it, on the shared steps, which lack any traps or routes that this cycle's add. That deposit may then still be changing, by tenfold or more. What one reactant deposits otherwise is named at about that share, and etching is a net loss of the metal. Such rates assume an endless supply of gas. Self-limited growth needn't be saturated, since the cycle may clear the residues that stop a reactant by itself. A window is where growth is self-limited, the metal's share of the deposit is within 9 at.% of the film's, the precursor doesn't go on depositing with its residues, and no foreign solid is named. One is named only if it's favoured at the end of every dose (in unlimited growth, of the precursor's), among the elements and the incomplete set of compounds, nearly all binary, that were calculated. The face also has to hold over one atom a nm² of each of its foreign elements, even if only in whole ligands, so a solid may be favoured within a window too. Of several, the one that gains most for each of its atoms is named, though another may be more stable. Wherever growth passed those tests as self-limited, up to five cycles were also run with the precursor's dose 100 times as long, and likewise with that of any co-reactant with Al or Zn. The precursor's part of a deposit is its metal, and that co-reactant's is all the rest. Unless that part was then under 4.5 atoms a nm², or under 7.5 times the usual growth, whole runs followed with the dose 10 and 100 times as long, and one that swings gives its mean. A rise from one length to the next is steep if each usual dose's length adds over 0.15 atoms a nm², and over a quarter of the usual growth. Growth doesn't count as self-limited where that part passes 45 atoms a nm² (80 for the precursor on a metal, with a co-reactant of Si or B, or with one of Al or Zn where the precursor alone deposits under 0.15) with or after a steep rise, even if it then levels off. Where the hundredfold dose gave under 45, but over 13.5 and over 22.5 times the usual growth, a dose 1,000 times as long was run too, which counts only if its own rise is steep. All those runs start from the clean face, which a longer dose can poison sooner, so a rise can be missed. All four functionals put every checked deposition from a halide, a carbonyl or RuO4 too far uphill, by about half of its enthalpy's mean size, so a lack of growth, or etching, may be false even where they agree.", "doubt": "Any metal from the precursor by itself grows at this compound face's rates, though it would soon cover the face, so such growth may be false. The precursor's carbon has no sink in the model's main runs, so any that stays shuts the face, and limits the growth by assumption. A lack of deposition by the precursor alone, or a window's upper end, is therefore no sign that it's stable. Only bare C atoms and chains become graphite, so any other fragments can jam the face, and delay that by over 100 K. At 325 °C that gas's vapour pressure is about 1e-1 Pa in rev-vdW-DF2, 1e-4 Pa in r²SCAN+rVV10, 1e-2 Pa in optB88-vdW and 1e9 Pa in RPBE. In rev-vdW-DF2 at 150 °C a dose converts or removes nearly all of the main solid in the one layer within reach, so with a deeper reach it might go on.", "rev-vdW-DF2": {"outcomes": {"50 to 125 °C": "no growth of CoSi", "150 °C": "no growth of CoSi; a dose converts or removes nearly all of the main solid within reach, so the amounts may depend on that assumed depth", "175 to 250 °C": "no growth of CoSi", "275 °C": "no growth of CoSi, with solid SiC favoured", "300 °C": "no growth of CoSi", "325 °C": "self-limited growth, with solid SiC favoured", "350 to 400 °C": "self-limited growth", "425 to 650 °C": "etching; a dose converts or removes nearly all of the main solid within reach, so the amounts may depend on that assumed depth"}, "°C": [100, 150, 200, 250, 300, 350], "Co in a cycle": [0, 0, 0, 0, 0.1, 1.1, 1.8], "Si in a cycle": [0.028, 0, 0, 0, 0.1, 1.1, 1.8], "Co from the precursor alone, with no sink for its carbon": [0, 0, 0, 0, 0.014, 0, 0], "Co from the precursor alone, if its residues can form solids, and its carbon graphite, with no barrier": [0, 0, 0, 0, 0.018, 0, 2.2], "still_changing_in_the_last_cycle": "100 to 125 °C", "C left in broken ligands by its first dose": [9.6, 10, 13, 17, 17, 16, 16], "at_300_°C_where_the_cycles_give_no_growth": {"left_on_each_nm2": {"Co(cyclo[CCHCHCHCH])*": 2.4, "Si*": 1.4, "CHCHC*": 0.058}, "most_limiting_step": "Co(cyclo[CCHCHCHCH])* → Co* + cyclo[CCHCHCHCH]*, in the dose and purge of SiHCl3. Its barrier on the bare face is 2.02 eV. Made ten times faster both ways, it raises the growth a few cycles later from 0.1 to 0.64, the most of 27 tried that pile up no residue. Over the last 20 of 200 more cycles the mean growth is 0.64 with that haste, and 0.1 without. It makes a bare adatom, which real growth may not need."}}, "r²SCAN+rVV10": {"outcomes": {"50 to 75 °C": "no growth of CoSi", "100 to 125 °C": "no growth of CoSi; a dose converts or removes nearly all of the main solid within reach, so the amounts may depend on that assumed depth", "150 to 250 °C": "no growth of CoSi", "275 °C": "no growth of CoSi; a dose converts or removes nearly all of the main solid within reach, so the amounts may depend on that assumed depth", "300 to 350 °C": "no growth of CoSi", "375 °C": "no growth of CoSi, with solid SiC favoured", "400 to 575 °C": "self-limited growth", "600 °C": "etching", "625 to 650 °C": "etching; a dose converts or removes nearly all of the main solid within reach, so the amounts may depend on that assumed depth"}, "°C": [100, 150, 200, 250, 300, 350], "Co in a cycle": [0, 0, 0, 0, 0], "Si in a cycle": [0.018, 0, 0, 0, 0], "Co from the precursor alone, with no sink for its carbon": [0, 0, 0, 0, 0, 0, 0.021], "Co from the precursor alone, if its residues can form solids, and its carbon graphite, with no barrier": [0, 0, 0, 0, 0, 0, 0.018], "still_changing_in_the_last_cycle": "125 °C", "C left in broken ligands by its first dose": [9.5, 9.5, 11, 15, 16, 16, 16], "at_375_°C_where_the_cycles_give_no_growth": {"most_limiting_step": "Co(cyclo[CCHCHCHCH])* → Co* + cyclo[CCHCHCHCH]*, in the dose and purge of SiHCl3. Its barrier on the bare face is 2.31 eV. Made ten times faster both ways, it raises the growth a few cycles later from 0.097 to 0.63, the most of 31 tried that pile up no residue. Over the last 20 of 200 more cycles the mean growth is 0.63 with that haste, and 0.097 without. It makes a bare adatom, which real growth may not need."}}, "optB88-vdW": {"outcomes": {"50 to 75 °C": "no growth of CoSi", "100 to 150 °C": "no growth of CoSi, with solid C favoured", "175 to 225 °C": "no growth of CoSi", "250 °C": "no growth of CoSi, with solid SiC favoured", "275 °C": "no growth of CoSi", "300 to 375 °C": "self-limited growth, off the film's composition", "400 °C": "etching", "425 to 500 °C": "etching; a dose converts or removes nearly all of the main solid within reach, so the amounts may depend on that assumed depth", "525 to 550 °C": "etching; a dose converts or removes nearly all of the main solid within reach, so the amounts may depend on that assumed depth; the precursor by itself deposits more if its residues can form Co3C (which is unstable to its elements at 300 °C, and so stands for an impure film)", "575 to 650 °C": "etching; a dose converts or removes nearly all of the main solid within reach, so the amounts may depend on that assumed depth"}, "°C": [100, 150, 200, 250, 300, 350], "Co in a cycle": [0, 0, 0, 0.018, 0.49], "Si in a cycle": [0, 0, 0, 0.018, 0.14, 0], "Co from the precursor alone, with no sink for its carbon": [0, 0, 0, 0, 0, 0.022], "Co from the precursor alone, if its residues can form solids, and its carbon graphite, with no barrier": [0, 0, 0, 0, 0.024, 0, 2.7], "C left in broken ligands by its first dose": [9.3, 8.7, 12, 16, 16, 16, 16], "at_275_°C_where_the_cycles_give_no_growth": {"left_on_each_nm2": {"Co(cyclo[CCHCHCHCH])*": 2.3, "Cl*": 0.069, "Co(Cp)*": 0.059}, "most_limiting_step": "Co(cyclo[CCHCHCHCH])* → Co* + cyclo[CCHCHCHCH]*, in the dose and purge of SiHCl3. Its barrier on the bare face is 1.92 eV. Made ten times faster both ways, it raises the growth a few cycles later from 0.11 to 0.53, the most of 25 tried that pile up no residue. Over the last 20 of 200 more cycles the mean growth is 0.53 with that haste, and 0.11 without. It makes a bare adatom, which real growth may not need."}}, "RPBE": {"outcomes": {"50 to 300 °C": "no growth of CoSi", "325 to 450 °C": "etching", "475 to 650 °C": "etching; a dose converts or removes nearly all of the main solid within reach, so the amounts may depend on that assumed depth"}, "°C": [100, 150, 200, 250, 300, 350], "Co in a cycle": [0, 0, 0, 0.029, -0.022, -0.68, -2.2], "Si in a cycle": [0, 0, 0, 0.027, -0.022, -0.68, -2.2], "Co from the precursor alone, with no sink for its carbon": [0, 0, 0, 0.0069, 0.0078, 0.009, 0.0097], "Co from the precursor alone, if its residues can form solids, and its carbon graphite, with no barrier": [0, 0, 0, 0.015, 0.018, 0.053, 0.069], "C left in broken ligands by its first dose": [0.073, 0.23, 0.34, 0.44, 0.49, 0.55], "at_300_°C_where_the_cycles_give_no_growth": {"left_on_each_nm2": {}, "most_limiting_step": "CoCp2* → Co(cyclo[CCHCHCHCH])(Cp)* + H*, in the dose and purge of CoCp2. Its barrier on the bare face is 0.39 eV. Made ten times faster both ways, it raises the growth a few cycles later from -0.022 to 0.095, the most of 31 tried that pile up no residue. Over the last 20 of 200 more cycles the mean growth is 0.095 with that haste, and -0.022 without."}}, "rev-vdW-DF2, if every adsorbate crowds every other": {"50 to 100 °C": "no growth of CoSi", "125 °C": "no growth of CoSi; a dose converts or removes nearly all of the main solid within reach, so the amounts may depend on that assumed depth", "150 °C": "no growth of CoSi", "175 °C": "no growth of CoSi; a dose converts or removes nearly all of the main solid within reach, so the amounts may depend on that assumed depth", "200 to 225 °C": "no growth of CoSi", "250 to 275 °C": "no growth of CoSi, with solid C favoured", "300 °C": "no growth of CoSi", "325 to 375 °C": "self-limited growth", "400 to 425 °C": "self-limited growth, off the film's composition", "450 to 475 °C": "self-limited growth, off the film's composition; the precursor by itself deposits more if its residues can form Co3C (which is unstable to its elements at 300 °C, and so stands for an impure film)", "500 to 550 °C": "growth, off the film's composition; the deposit rises steeply with a longer dose of CoCp2, to several layers; the precursor by itself deposits more if its residues can form Co3C (which is unstable to its elements at 300 °C, and so stands for an impure film)", "575 °C": "etching; the precursor by itself deposits more if its residues can form Co3C (which is unstable to its elements at 300 °C, and so stands for an impure film)", "600 to 650 °C": "etching; a dose converts or removes nearly all of the main solid within reach, so the amounts may depend on that assumed depth; the precursor by itself deposits more if its residues can form Co3C (which is unstable to its elements at 300 °C, and so stands for an impure film)"}, "rev-vdW-DF2, if a metal atom can join or leave the film with one halogen, as at a kink": {"50 to 125 °C": "no growth of CoSi", "150 °C": "no growth of CoSi; a dose converts or removes nearly all of the main solid within reach, so the amounts may depend on that assumed depth", "175 to 250 °C": "no growth of CoSi", "275 °C": "no growth of CoSi, with solid SiC favoured", "300 °C": "no growth of CoSi", "325 °C": "self-limited growth, with solid SiC favoured", "350 to 400 °C": "self-limited growth", "425 to 650 °C": "etching; a dose converts or removes nearly all of the main solid within reach, so the amounts may depend on that assumed depth"}}, "one_simulated_cycle": {"about": "Cycle 3 of rev-vdW-DF2's simulation at 375 °C, on each nm². Only the largest amounts are given.", "doses": [{"dose": "CoCp2", "gases_given_off_less_taken_up": {"H2(g)": 3.6, "CoCp2(g)": -1.7, "C2H2(g)": 0.55}, "left_after_its_purge": {"CHCHC*": 1.7, "C2*": 1.3, "cyclo[CCCHCHCH]*": 0.66, "CHCHCCCH*": 0.56, "Co(cyclo[CCHCHCHCH])*": 0.43}, "change_in_solids": {"Co2Si(s)": 0.98}}, {"dose": "SiHCl3", "gases_given_off_less_taken_up": {"SiHCl3(g)": -3200, "SiCl2(g)": 2400, "HCl(g)": 1500, "H2(g)": 840, "SiCl4(g)": 840, "C2H2(g)": 0.52, "CoCp2(g)": 0.16}, "left_after_its_purge": {"Cl*": 4.4, "C2*": 1.8, "CHCHC*": 0.88, "CHCHCHC*": 0.66, "CHCHCCCH*": 0.39}, "change_in_solids": {"CoSi(s)": 2.2, "Co2Si(s)": -0.98}}, {"dose": "H2", "gases_given_off_less_taken_up": {"H2(g)": -10, "HCl(g)": 4.5, "CpH(g)": 1.7, "C2H4(g)": 1.5, "CH4(g)": 1.4, "cyclo[CH2CH2CH2CHCH](g)": 0.0072, "C2H6(g)": 0.0066}, "left_after_its_purge": {"Si*": 0.29}, "change_in_solids": {}}]}, "simulated_window_up_to_400_°C": {"rev-vdW-DF2": "350 to 400 °C", "optB88-vdW": "none", "RPBE": "none", "rev-vdW-DF2, if every adsorbate crowds every other": "325 to 375 °C", "rev-vdW-DF2, if a metal atom can join or leave the film with one halogen, as at a kink": "350 to 400 °C", "what the precursor's own deposition leaves of each window if its carbon can also become graphite with no barrier": {"rev-vdW-DF2": "350 to 375 °C"}, "caveat": "Within rev-vdW-DF2's window, a long dose of the precursor by itself favours solid C. It might go on decomposing on that solid, which the model can't show, so a real window may end far lower.", "solids_within_a_cycle": "At 375 °C rev-vdW-DF2 favours solid C after CoCp2, by 1.17 eV an atom; and C after SiHCl3, by 0.84 eV an atom. The model keeps such atoms on top, for another dose to remove, so a real film may be less pure, or that solid.", "self-limited growth, without the window's other conditions": {"rev-vdW-DF2": "325 to 400 °C", "optB88-vdW": "300 to 375 °C", "RPBE": "none"}}}